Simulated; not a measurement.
{"formula": "KAu2AsS4", "space_group": "I222", "property": "effective masses", "method": {"name": "r²SCAN+rVV10 without spin–orbit coupling or phonons, as the bare bands' conductivity masses, averaged over each edge's carriers at 300 K", "program": "The DFT code and BoltzTraP2 26.3.1", "known_error": "In our tests against HSE06 with spin–orbit coupling, r²SCAN's mean masses were 8% off for the electrons of 12 semiconductors and 13% off for the holes of nine, which were mostly too light."}, "notes": ["A carrier's mass is the harmonic mean over directions.", "The distance to the next band is the least at one k-point, among the states within 0.1 eV of the edge.", "Spin–orbit coupling on its heavy atoms can change the masses markedly.", "Coordinates of k are in the reciprocal axes of the conventional cell."], "caution": "The crystal's structure or ground state is in some doubt; see the notes after the results.", "structure": {"cell": {"a": 6.229, "b": 7.889, "c": 8.194}, "sites": [["K", "2a", 0, 0, 0], ["Au", "4j", 0, 0.5, 0.1799], ["As", "2c", 0, 0, 0.5], ["S", "8k", 0.1949, 0.1664, 0.3418]], "relaxed_in": "r²SCAN+rVV10", "starting_structure": "a calculated one from the Alexandria database"}, "values": {"electron_mass_mₑ": 1.2, "electron_masses_by_direction_mₑ": {"along c": 0.94, "along b": 1.1, "along a": 2.1}, "electron_density_of_states_mass_mₑ": 1.5, "effective_density_of_conduction_states_at_300_K_per_cm3": 4.5e+19, "conduction_bottom_at": "zone-boundary point k = (0, 0, 1)", "distance_to_the_next_conduction_band_eV": 1.21, "hole_mass_mₑ": 0.59, "hole_masses_by_direction_mₑ": {"along b": 0.36, "along c": 0.59, "along a": 1.7}, "hole_density_of_states_mass_mₑ": 0.71, "effective_density_of_valence_states_at_300_K_per_cm3": 1.5e+19, "valence_top_at": "zone-boundary point k = (0, 0, 1)", "distance_to_the_next_valence_band_eV": 0.71}, "ground_state": {"method": "r²SCAN+rVV10", "program": "dft", "energy_above_hull_meV_per_atom": 50, "magnetic_order": "none"}, "notes_on_the_results": {"notes": ["The remaining notes are on the crystal's structure and ground state.", "At its size, the gap in r²SCAN+rVV10 is typically 20 to 40% too narrow, by our tests, and can be under half the real one."]}, "run_times": {"this_property": ["r²SCAN+rVV10 single point with band energies (8 atoms, 45 k-points, bands at 51 k-points): 17 s on 4 vCPUs (Intel Xeon).", "r²SCAN+rVV10 single point with band energies, 5 runs (8 atoms, 45 k-points): from 8 s to 21 s (both of those: bands at 320 k-points) on 16 vCPUs, summing to 81 s.", "BoltzTraP2, band interpolation and Boltzmann transport (8 atoms, 2 bands, 657 irreducible k-points): 19 s on 4 vCPUs (AMD EPYC).", "Together these used 24 vCPU-minutes."]}}